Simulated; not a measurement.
{"formula": "Nb4Zn", "space_group": "Fmmm", "property": "relaxed structure and formation energy", "method": {"name": "r²SCAN", "program": "dft", "known_error": "On alloys and other crystals with few anions or none in our tests, it missed measured formation enthalpies by 0.05 eV per atom and volumes by 1.5% on average. Its competing phases and elements may have used any of our builds. Put on one zero, their energies agreed within 0.13 meV per atom in nine of ten, but about one magnetic run in fifty ended in another state."}, "notes": ["A learned potential took the relaxation's first steps, and DFT finished it. No distortion of lower symmetry was looked for, except any that an order of spins or orbitals brings, so the crystal may be unstable against one.", "The hull is built from a list of measured and predicted phases of these elements, in the same method. Most of those were relaxed by a learned potential and then loosely by DFT, which in a few left the potential's cell as it was.", "In our tests the cohesive energies of 22 transition metals missed by 0.4 eV per atom on average, and a compound carries its elements' errors in proportion.", "The states at the Fermi level are averaged over about 0.1 eV.", "A label such as Nb1 counts that element's sites, in the structure's order.", "The formation energy is relative to bcc Nb and hcp Zn.", "Our list of phases has no other structure of this formula, so none was compared."], "structure": {"cell": {"a": 3.403, "b": 4.366, "c": 23.286}, "sites": [["Nb", "8i", 0, 0, 0.1983], ["Nb", "8i", 0, 0, 0.4047], ["Zn", "4a", 0, 0, 0]], "relaxed_in": "r²SCAN", "before_relaxation": {"source": "a calculated one, made by putting other elements into a structure from the Materials Project or the Crystallography Open Database and relaxing it with the learned potential PET-OMat", "space_group": "Fmmm", "cell": {"a": 3.395, "b": 4.404, "c": 23.646}, "sites": [["Nb", "8i", 0, 0, 0.198], ["Nb", "8i", 0, 0, 0.4039], ["Zn", "4a", 0, 0, 0]]}}, "values": {"formation_energy_eV_per_atom": -0.028, "energy_above_hull_meV_per_atom": 48, "cohesive_energy_eV_per_atom": 5.47, "band_gap_eV": 0.0, "states_at_fermi_level_per_eV_per_atom": 0.82, "unenhanced_sommerfeld_coefficient_mJ_per_K2_per_mol_of_atoms": 1.93, "density_g_per_cm3": 8.39, "volume_Å3_per_atom": 17.3, "magnetic_order": "none", "dimensions_of_bonding": 3, "is_polar": false, "nearest_neighbours_Å": {"Nb–Nb": 2.77, "Zn–Zn": 2.77}, "neighbours": {"Nb1": "14 Nb at 2.77 to 3.40 Å", "Nb2": "10 Nb at 2.77 to 3.40 Å and 4 Zn (2 at 2.80 and 2 at 3.11 Å)", "Zn": "4 Zn at 2.77 Å and 8 Nb (4 at 2.80 and 4 at 3.11 Å)"}, "lowest_mixture_of_other_formulas": [{"formula": "Nb", "share_of_atoms": 0.629}, {"formula": "Nb6Zn7", "space_group": "R-3m", "share_of_atoms": 0.371, "formation_energy_eV_per_atom": -0.204, "structure_is_from": "the Materials Project"}], "energy_above_that_mixture_meV_per_atom": 48}, "notes_on_the_results": {"notes": ["No lower state came from starting with parallel or opposed spins."]}, "run_times": {"relaxation_and_ground_state": ["The learned potential PET-MAD, first guess at the structure, which DFT may not use (5 atoms): 11 s on 4 vCPUs (AMD EPYC).", "r²SCAN single point, 11 runs: from 7 s (5 atoms, 99 k-points, spin-polarised) to 19 s (5 atoms, 384 k-points, spin-polarised, light settings) on 4 vCPUs (AMD EPYC), summing to 2.2 min.", "r²SCAN relaxation (5 atoms, 448 k-points, 6 steps): 19 s on 4 vCPUs (AMD EPYC).", "r²SCAN relaxation (5 atoms, 1,152 k-points, 5 steps): 14 s on 16 vCPUs (AMD EPYC).", "r²SCAN single point with band energies (5 atoms, 504 k-points, bands at 447 k-points): 23 s on 4 vCPUs (AMD EPYC).", "Together these used 16 vCPU-minutes."]}}